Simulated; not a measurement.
{"subject": "Diffusion of one Al adatom on W(110)", "series": ["Adatoms on W(110), in which the adatom changes", "Al adatoms on metals' bcc (110) faces, in which the substrate's metal changes"], "substrate": "The cell has W₆₄ and one adatom, in 10.95 × 10.95 Å at 109°, and is 22.2 Å high. It was cut from the bcc crystal (a = 3.162 Å in r²SCAN+rVV10), with close-packed rows along x, and its lowest 32 atoms are held. The clean slab was relaxed in each semilocal method, also from one random shake, which found nothing lower by over 0.02 eV. No other reconstruction was tried, whatever the real face does.", "method": {"r²SCAN+rVV10": "Plane-wave PAW in the DFT code, with a cutoff of 450 eV (the middle of a smooth one), 3 × 3 k-points centred on Γ, Gaussian smearing of 0.15 eV extrapolated to zero, and a dipole correction. Sites and saddles were run without spin, unless a test of each found a lower magnetic state. Each site and saddle is converged to 0.03 eV/Å on DFT's own forces, and each saddle's DFT curvature along its path is negative or nearly zero, unless a doubt says otherwise. Forces had an SCF tolerance of 1e-6 eV an atom, which is looser than the default. Each energy had the default, and the program's search for lower electronic states.", "PBEsol": "Converged in the same way at its own lattice constant (-0.2%), with a cutoff of 420 eV. Its points began at r²SCAN+rVV10's, and it had no search of its own for other sites or paths.", "RPBE": "Converged in the same way at its own lattice constant (+1.1%), with a cutoff of 420 eV. Its points began at r²SCAN+rVV10's, and it had no search of its own for other sites or paths.", "search": "The learned potential PET-MAD-S v1.6.0, corrected to this case's 11 r²SCAN+rVV10 points, proposed the structures. From 6 unlike places it found 1 site and traced 2 paths between sites, and 2 exchanges with one surface atom, of which DFT followed the lowest if it came within about 0.6 eV of the hops. Every energy here is DFT's, but which sites a saddle joins, and the stability of each point in other directions, rest on that corrected potential. An exchange that DFT didn't follow can still end far below the adatom's lowest site.", "left_out": "The energies have no zero-point or thermal part, and no spin–orbit coupling. The cell is neutral, and the surface has no defects but those named."}, "known_errors": ["Against 87 measured barriers on flat faces, mostly of metals, r²SCAN+rVV10's median error is 26% (0.08 eV), more often too high than too low, which misses our mark of 20%. Between cases that share an adatom or a substrate and differ by over 0.1 eV, it has the right order in 169 of 186 pairs, with a mean error of 47% of the mean difference. The measurements have errors too, and those of different laboratories sometimes differ severalfold. On the 67 that all three have, the median errors are 25% in r²SCAN+rVV10, 26% in PBEsol and 19% in RPBE.", "Against 26 measured adsorption energies of metal atoms, nearly all on metals, r²SCAN+rVV10's median error is 26% (0.53 eV; always guessing the measured median gives 15%), and it binds too strongly in 21. That misses our mark of 10%.", "A harder search from other starts, begun on another potential, was made for 24 random cases of this sort. It changed none of 31 barriers by over 0.03 eV, and 2 more had a value in only one of the searches. Rearranged structures are only met by chance, and it met one over 0.1 eV below the usual search's lowest in 1 of those cases. In one its lowest site was 1.6 eV (20%) higher.", "In 15 random cases on flat metals, two more layers with a finer k-mesh and more vacuum changed barriers by a mean of 0.01 eV (2% of their mean size) and at most 0.03 eV, and adsorption energies by a mean of 0.04 eV (1% or less of their mean size) and at most 0.14 eV. In 1 case the larger cell gave no barrier. In one more the two cells' lowest sites were unlike structures, 2.8 eV apart.", "In 11 random cases on flat metals, a wider cell changed barriers by a mean of 0.01 eV (3% of their mean size) and at most 0.07 eV, and adsorption energies by a mean of 0.04 eV (1% of their mean size) and at most 0.11 eV. In one more the two cells' lowest sites were unlike structures, 1.1 eV apart."], "meanings": "An adsorption energy is from the clean slab and the free atom, and is negative where the atom binds. A barrier for hopping is the highest saddle on the lowest route that was found from the adatom's lowest site to a copy of it, less that site's energy. A structure counts as rearranged, and not as a site, if an atom of the slab has left its place, or if the adatom lies over 2 Å below where it would touch the slab from above (by covalent radii).", "energies_eV": {"barrier for hopping, in the easiest direction": {"r²SCAN+rVV10": 0.598, "PBEsol": 0.555, "RPBE": 0.525}, "adsorption energy": {"r²SCAN+rVV10": -4.367, "PBEsol": -4.317, "RPBE": -3.656}}, "agreement_between_methods": ["The barrier for hopping spans 0.073 eV among these 3 methods, or 13% of their mean size.", "The adsorption energy spans 0.711 eV among these 3 methods, or 17% of their mean size.", "They agree on the sign of each energy that more than one of them gives."], "rates_per_second": {"about": "At 25, 100, 250 and 400 °C, for crossing one copy of that saddle from the site that its barrier counts from, by transition-state theory with no tunnelling or recrossing. Every method takes r²SCAN+rVV10's prefactors, which treat the adatom alone, on a held slab, as a quantum harmonic oscillator. The prefactors haven't been checked against measurements, and an error of 0.1 eV in a barrier changes a rate 49-fold at 25 °C and 5.6-fold at 400 °C.", "hopping, in the easiest direction": {"prefactor": "5.1e12, 5.1e12, 5.0e12, 5.0e12 (from vibrations of 4.0, 6.9 and 9.3 THz at the site, and 5.9 and 8.9 THz across the saddle)", "r²SCAN+rVV10": "4.0e2, 4.3e4, 8.7e6, 1.7e8", "PBEsol": "2.1e3, 1.6e5, 2.3e7, 3.5e8", "RPBE": "6.9e3, 4.1e5, 4.4e7, 5.8e8", "fastest_over_slowest": "17, 9.7, 5, 3.5"}}, "routes_in_r²SCAN+rVV10": {"barrier for hopping, in the easiest direction": "Routes of this height span the whole plane. On the corrected potential one of them has 1 move, of 2.7 Å, and advances by (-2.7, 0.0) Å."}, "sites_and_saddles_in_r²SCAN+rVV10": {"lowest site": {"place": "a long bridge (the lattice's own site)", "nearest_neighbours_A": "2 W at 2.55, 2 W at 2.89", "height_over_the_clean_slab's_outermost_atom_A": 1.93, "most_displaced_atom_of_the_slab": "W, by 0.08 Å", "adatom's_Bader_charge_e": 0.82, "adatom's_Hirshfeld_moment_muB": 0.0, "change_in_the_work_function_eV": -0.24, "atoms_around_the_adatom_A": "Al 0.00 0.00 0.00; W -0.96 -1.35 -1.94; W 0.96 1.35 -1.94; W -1.80 1.28 -1.87; W 1.80 -1.28 -1.87; W 0.00 0.00 -4.10"}, "saddle of the hop": {"energy_over_the_lowest_site_eV": 0.598, "place": "a short bridge", "nearest_neighbours_A": "2 W at 2.56", "height_over_the_clean_slab's_outermost_atom_A": 2.09, "most_displaced_atom_of_the_slab": "W, by 0.09 Å", "adatom's_Bader_charge_e": 0.76, "adatom's_Hirshfeld_moment_muB": 0.0, "change_in_the_work_function_eV": -0.27, "adatom's_rough_share_of_the_motion_along_the_path": 0.97, "atoms_around_the_adatom_A": "Al 0.00 0.00 0.00; W 1.45 0.03 -2.10; W -1.45 -0.03 -2.10; W -0.44 -2.56 -2.06; W 0.44 2.56 -2.06; W 2.29 -2.57 -2.07; W -2.29 2.57 -2.07"}}, "clean_surface": {"work_function_eV": {"r²SCAN+rVV10": 4.98, "PBEsol": 4.91, "RPBE": 4.67}, "top_layer's_d_band_centre_from_the_Fermi_level_eV": {"r²SCAN+rVV10": {"W": 0.0}}}, "free_atom": {"moment_muB": {"r²SCAN+rVV10": 1.0, "PBEsol": 1.0, "RPBE": 1.0}}, "run_times": ["r²SCAN+rVV10 relaxation of a bulk metal in the DFT code (1 atoms): 9 s on 8 vCPUs (AMD EPYC).", "r²SCAN+rVV10 relaxation of a clean slab (64 atoms): 432 s on 16 vCPUs (AMD EPYC).", "search for sites and paths on the learned potential PET-MAD-S v1.6.0 (65 atoms): 103 s on 8 vCPUs (Intel Xeon).", "r²SCAN+rVV10 single points that steer the search in the DFT code, 2 runs (65 atoms): 55 to 108 s each on 16 vCPUs (AMD EPYC, Intel Xeon 6975P-C).", "search for sites and paths on the learned potential PET-MAD-S v1.6.0, corrected to the DFT points so far, 2 runs (65 atoms): 172 to 256 s each on 8 vCPUs (AMD EPYC).", "r²SCAN+rVV10 points that settle a minimum, and its search for lower states, in the DFT code (65 atoms): 684 s on 16 vCPUs (Intel Xeon).", "r²SCAN+rVV10 points that settle a saddle, and its search for lower states, in the DFT code (65 atoms): 1,103 s on 16 vCPUs (AMD EPYC 9755).", "r²SCAN+rVV10 single point of a clean slab, with the search for lower states, in the DFT code (64 atoms): 322 s on 16 vCPUs (AMD EPYC).", "r²SCAN+rVV10 states of a free atom in the DFT code (1 atoms): 222 s on 8 vCPUs (AMD EPYC).", "r²SCAN+rVV10 single points for the adatom's vibrations in the DFT code, 2 runs (65 atoms): 227 to 246 s each on 16 vCPUs (AMD EPYC).", "PBEsol relaxation of a bulk metal in the DFT code (1 atoms): 8 s on 8 vCPUs (AMD EPYC).", "PBEsol relaxation of a clean slab, 2 runs (64 atoms): 22 to 196 s each on 16 vCPUs (AMD EPYC).", "PBEsol single point of a clean slab, with the search for lower states, in the DFT code (64 atoms): 198 s on 16 vCPUs (AMD EPYC).", "PBEsol states of a free atom in the DFT code (1 atoms): 65 s on 8 vCPUs (AMD EPYC).", "PBEsol points that settle a minimum, and its search for lower states, in the DFT code (65 atoms): 654 s on 16 vCPUs (Intel Xeon).", "PBEsol points that settle a saddle, and its search for lower states, in the DFT code (65 atoms): 265 s on 16 vCPUs (AMD EPYC).", "RPBE relaxation of a bulk metal in the DFT code (1 atoms): 7 s on 8 vCPUs (AMD EPYC).", "RPBE relaxation of a clean slab, 2 runs (64 atoms): 18 to 209 s each on 16 vCPUs (AMD EPYC).", "RPBE single point of a clean slab, with the search for lower states, in the DFT code (64 atoms): 231 s on 16 vCPUs (AMD EPYC).", "RPBE states of a free atom in the DFT code (1 atoms): 41 s on 8 vCPUs (AMD EPYC).", "RPBE points that settle a minimum, and its search for lower states, in the DFT code (65 atoms): 288 s on 16 vCPUs (Intel Xeon).", "RPBE points that settle a saddle, and its search for lower states, in the DFT code (65 atoms): 603 s on 16 vCPUs (Intel Xeon)."]}